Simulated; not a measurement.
{"formula": "La3Nb8O24", "space_group": "C2/m", "property": "electric field gradients and quadrupole couplings", "method": {"name": "r²SCAN", "program": "dft", "known_error": "In our tests on 74 crystals, 83 quadrupole couplings of various elements lay typically 10% from the measured ones, and within 25% four times in five, though small ones can be far off."}, "notes": ["The gradients are for atoms at rest. Vzz is the tensor's principal value of largest size. A coupling is the size of eQVzz/h, for the isotope's tabulated quadrupole moment Q (Stone, IAEA, INDC(NDS)-0833, 2021). A site's number counts its element's sites in the structure's order."], "caution": "Some of these results are doubtful; see the notes after them.", "structure": {"cell": {"a": 15.712, "b": 7.836, "c": 8.886, "beta": 116.19}, "sites": [["La", "2a", 0, 0, 0], ["La", "4i", 0.2478, 0, -0.0004], ["Nb", "8j", 0.0581, 0.2539, 0.7392], ["Nb", "8j", 0.1882, 0.2529, 0.2607], ["O", "4f", 0.25, 0.25, 0.5], ["O", "4h", 0, 0.2662, 0.5], ["O", "4i", 0.0658, 0, 0.7561], ["O", "4i", 0.1862, 0, 0.2387], ["O", "4i", 0.315, 0, 0.7775], ["O", "4i", 0.4245, 0, 0.2172], ["O", "8j", 0.0579, 0.2398, 0.232], ["O", "8j", 0.1279, 0.2232, -0.0002], ["O", "8j", 0.1943, 0.2498, 0.7769]], "relaxed_in": "r²SCAN", "starting_structure": "a calculated one from the Materials Project"}, "values": {"sites": {"La1": {"Vzz_1e21_V_per_m2": 4.39, "asymmetry": 0.92, "isotope": "139La", "quadrupole_coupling_size_MHz": 21.9, "highest_NQR_line_MHz": 4.26}, "La2": {"Vzz_1e21_V_per_m2": -1.47, "asymmetry": 0.63, "isotope": "139La", "quadrupole_coupling_size_MHz": 7.34, "highest_NQR_line_MHz": 1.51}, "Nb1": {"Vzz_1e21_V_per_m2": -2.45, "asymmetry": 0.31, "Vzz_axis": "at 86° to its shortest bond (to O)", "isotope": "93Nb", "quadrupole_coupling_size_MHz": 19.0, "highest_NQR_line_MHz": 3.14}, "Nb2": {"Vzz_1e21_V_per_m2": -2.82, "asymmetry": 0.76, "Vzz_axis": "at 78° to its shortest bond (to O)", "isotope": "93Nb", "quadrupole_coupling_size_MHz": 21.8, "highest_NQR_line_MHz": 3.46}, "O1": {"Vzz_1e21_V_per_m2": 0.69, "asymmetry": 0.83, "isotope": "17O", "quadrupole_coupling_size_MHz": 0.428, "highest_NQR_line_MHz": 0.116}, "O2": {"Vzz_1e21_V_per_m2": 0.36, "asymmetry": 0.65, "isotope": "17O", "quadrupole_coupling_size_MHz": 0.226, "highest_NQR_line_MHz": 0.063}, "O3": {"Vzz_1e21_V_per_m2": 1.89, "asymmetry": 0.8, "isotope": "17O", "quadrupole_coupling_size_MHz": 1.17, "highest_NQR_line_MHz": 0.321}, "O4": {"Vzz_1e21_V_per_m2": -2.24, "asymmetry": 0.82, "isotope": "17O", "quadrupole_coupling_size_MHz": 1.39, "highest_NQR_line_MHz": 0.378}, "O5": {"Vzz_1e21_V_per_m2": -1.59, "asymmetry": 0.83, "isotope": "17O", "quadrupole_coupling_size_MHz": 0.981, "highest_NQR_line_MHz": 0.267}, "O6": {"Vzz_1e21_V_per_m2": -1.72, "asymmetry": 0.96, "isotope": "17O", "quadrupole_coupling_size_MHz": 1.06, "highest_NQR_line_MHz": 0.283}, "O7": {"Vzz_1e21_V_per_m2": -1.85, "asymmetry": 0.88, "isotope": "17O", "quadrupole_coupling_size_MHz": 1.14, "highest_NQR_line_MHz": 0.308}, "O8": {"Vzz_1e21_V_per_m2": 2.47, "asymmetry": 0.87, "isotope": "17O", "quadrupole_coupling_size_MHz": 1.53, "highest_NQR_line_MHz": 0.413}, "O9": {"Vzz_1e21_V_per_m2": 2.38, "asymmetry": 0.34, "isotope": "17O", "quadrupole_coupling_size_MHz": 1.47, "highest_NQR_line_MHz": 0.432}}}, "ground_state": {"method": "r²SCAN", "program": "dft", "energy_above_hull_meV_per_atom": 12, "magnetic_order": "none"}, "notes_on_the_results": {"notes": ["By Löwdin's projections, Nb1's d orbitals hold 3.01 electrons, and dxy + dx²−y² − (dxz + dyz)/2 − dz² is −0.06, with z along the axis of Vzz; Nb2's d orbitals hold 3.01 electrons, and dxy + dx²−y² − (dxz + dyz)/2 − dz² is −0.05, with z along the axis of Vzz. These counts move charge from anions to cations, so they compare only between sites with like neighbours, and to about 0.03 electron. A positive imbalance makes Vzz more positive, but uneven p orbitals, which aren't counted, often outweigh it.", "At La1, La2, O1, O2, O3, O4, O5, O6, O7, O8 and O9, a coarser mesh of k-points may change the gradient by up to a quarter, or by 0.04 × 10²¹ V/m² where it is small.", "Where the asymmetry is near 1, Vzz's sign and axis say little.", "The remaining notes are on the crystal's structure and ground state.", "The ground state's Fermi level lies about 0.5 eV above a gap of about 2.3 eV, with 1 electron between them for every 35 atoms. A functional without exact exchange, or a high symmetry, can spread out a carrier that the real crystal traps."]}, "run_times": {"this_property": ["r²SCAN single point with electric field gradients, 2 runs (35 atoms): 23 s (120 k-points) and 45 s (245 k-points) on 16 vCPUs (AMD EPYC).", "r²SCAN single point (35 atoms, 200 k-points): 61 s on 16 vCPUs (AMD EPYC).", "Together these used 34 vCPU-minutes."]}}